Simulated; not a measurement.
{"formula": "RbCuAu2S2", "space_group": "C2/m", "property": "relaxed structure and formation energy", "method": {"name": "r²SCAN+rVV10", "program": "dft"}, "notes": ["A learned potential took the relaxation's first steps, and DFT finished it. No distortion of lower symmetry was looked for, except any that an order of spins or orbitals brings, so the crystal may be unstable against one.", "The values with spin–orbit coupling rest on a further run, with no atom moved. All the others leave it out.", "The hull is built from a list of measured and predicted phases of these elements, in the same method. Most of those were relaxed by a learned potential and then loosely by DFT, which in a few left the potential's cell as it was.", "In our tests the cohesive energies of 22 transition metals missed by 0.4 eV per atom on average, and a compound carries its elements' errors in proportion.", "The formation energy is relative to bcc Rb, fcc Cu, fcc Au and orthorhombic S₈.", "Our list of phases has no other structure of this formula, so none was compared.", "r²SCAN+rVV10 puts Cu's and Ag's filled d levels too high, so such a compound's gap is typically 0.6 to 1.1 eV too narrow, and can close."], "structure": {"cell": {"a": 9.322, "b": 6.077, "c": 5.347, "beta": 90.24}, "sites": [["Rb", "2a", 0, 0, 0], ["Cu", "2d", 0, 0.5, 0.5], ["Au", "4f", 0.25, 0.25, 0.5], ["S", "4i", 0.3414, 0, 0.794]], "relaxed_in": "r²SCAN+rVV10", "before_relaxation": {"source": "a guess, made by putting other elements into another crystal's structure, and relaxing or resizing it with learned potentials", "space_group": "C2/m", "cell": {"a": 9.422, "b": 6.195, "c": 5.52, "beta": 90.42}, "sites": [["Rb", "2a", 0, 0, 0], ["Cu", "2d", 0, 0.5, 0.5], ["Au", "4f", 0.25, 0.25, 0.5], ["S", "4i", 0.3397, 0, 0.7798]]}}, "values": {"formation_energy_eV_per_atom": -0.52, "energy_above_hull_meV_per_atom": 17, "cohesive_energy_eV_per_atom": 3.64, "band_gap_eV": 1.33, "gap_is_direct": false, "least_direct_gap_eV": 1.83, "density_g_per_cm3": 6.66, "volume_Å3_per_atom": 25.24, "magnetic_order": "none", "formation_energy_with_spin_orbit_eV_per_atom": -0.511, "band_gap_with_spin_orbit_eV": 1.24, "least_direct_gap_with_spin_orbit_eV": 1.7, "dimensions_of_bonding": 3, "is_polar": false, "nearest_neighbours_Å": {"Cu–S": 2.16, "Au–S": 2.34, "Rb–S": 3.37}, "neighbours": {"Rb": "6 S (2 at 3.37 and 4 at 3.55 Å)", "Cu": "2 S at 2.16 Å (180° apart) and 4 Au at 2.78 Å", "Au": "2 S at 2.34 Å (180° apart), 2 Cu at 2.78 Å and 2 Au at 3.04 Å", "S": "1 Cu at 2.16 Å, 2 Au at 2.34 Å and 3 Rb (1 at 3.37 and 2 at 3.55 Å)"}, "shortest_distances_of_other_pairs_Å": {"Rb–Au": 3.85}, "lowest_mixture_of_other_formulas": [{"formula": "RbCu3S3", "space_group": "Pm-3n", "share_of_atoms": 0.389, "formation_energy_eV_per_atom": -0.603, "structure_is_from": "Alexandria"}, {"formula": "Rb4Au6S5", "space_group": "P-62c", "share_of_atoms": 0.278, "formation_energy_eV_per_atom": -0.715, "structure_is_from": "the Materials Project"}, {"formula": "RbAu3S2", "space_group": "P-3m1", "share_of_atoms": 0.222, "formation_energy_eV_per_atom": -0.469, "structure_is_by_analogy": true}, {"formula": "Au", "share_of_atoms": 0.111}], "energy_above_that_mixture_meV_per_atom": 17}, "notes_on_the_results": {"notes": ["The relaxed crystal is itself among the listed phases, one built by analogy with a form of CsCuAu₂S₂.", "No moments survive from a start with parallel spins.", "The band gap is indirect, from the zone-boundary point k = (0, 0, 0.5) to the zone-boundary point k = (1, 0, 0). The least direct gap lies at a point near k = (0.01, 0, −0.06). Here k is in the reciprocal axes of the conventional cell."], "on_the_method": {"known_error": "On compounds with a large volume per atom in our tests, it missed measured formation enthalpies by 0.06 eV per atom and volumes by 1.7% on average. Its competing phases and elements may have used any of our builds. Put on one zero, their energies agreed within 0.13 meV per atom in nine of ten, but about one magnetic run in fifty ended in another state."}}, "run_times": {"relaxation_and_ground_state": ["The learned potential PET-MAD, first guess at the structure, which DFT may not use (6 atoms): 10 s on 4 vCPUs (AMD EPYC).", "r²SCAN+rVV10 single point, 3 runs (6 atoms): from 11 s (48 k-points) to 19 s (240 k-points) on 4 vCPUs (Intel Xeon), summing to 46 s.", "r²SCAN+rVV10 relaxation (6 atoms, 60 k-points, 8 steps): 25 s on 4 vCPUs (Intel Xeon).", "r²SCAN+rVV10 single point with band energies, 3 runs (6 atoms, 64 k-points): from 14 s (bands at 15 k-points) to 21 s (bands at 122 k-points) on 4 vCPUs (Intel Xeon), summing to 49 s.", "r²SCAN+rVV10+SOC single point with band energies (6 atoms, 48 k-points, bands at 11 k-points): 4 s on 16 vCPUs (AMD EPYC).", "Together these used 9.7 vCPU-minutes."]}}